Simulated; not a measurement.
{"formula": "La4Ag3Au2", "space_group": "P-3m1", "property": "plasma frequency and Fermi velocity", "method": {"name": "r²SCAN", "program": "The DFT code and BoltzTraP2 26.3.1", "known_error": "In our tests on 28 metals, its plasma frequencies missed the measured ones by 13% in the median and were mostly too high, most of all in the magnets Fe and FeSn, at 1.7 and 2.6 times the measured."}, "notes": ["BoltzTraP2 interpolated the bands from 2016 irreducible k-points. The sums over the Fermi surface are at 300 K, without spin–orbit coupling. The plasma frequency is Drude's, unscreened. All electrons are taken to have one mean free path λ, which isn't calculated. Correlations that make electrons heavier are left out."], "values": {"plasma_frequency_eV": 3.23, "rms_fermi_velocity_1e5_m_per_s": 3.86, "resistivity_times_mean_free_path_1e-16_ohm_m2": 19.4, "lowest_plasma_frequency_eV": 2.7, "highest_plasma_frequency_eV": 3.47, "resistivity_times_mean_free_path_along_best_axis_1e-16_ohm_m2": 17.2, "resistivity_times_mean_free_path_along_worst_axis_1e-16_ohm_m2": 26.2}, "structure": {"cell": {"a": 5.157, "c": 10.103}, "sites": [["La", "2c", 0, 0, 0.3453], ["La", "2d", "1/3", "2/3", 0.1244], ["Ag", "1a", 0, 0, 0], ["Ag", "2d", "1/3", "2/3", 0.5089], ["Au", "2d", "1/3", "2/3", 0.8115]], "relaxed_in": "r²SCAN", "starting_structure": "a calculated one from the Alexandria database"}, "ground_state": {"method": "r²SCAN", "program": "dft", "energy_above_hull_meV_per_atom": 69, "magnetic_order": "none"}, "notes_on_the_results": {"notes": ["The plasma frequency is 3.47 eV in the ab plane and 2.70 along c, with a root mean square of 3.23. On their own k-mesh, these sums have 0.69 states per eV and atom at the Fermi level.", "The resistivity times λ is 17.2 × 10⁻¹⁶ Ω m² in the ab plane and 26.2 along c, with a harmonic mean of 19.4."]}, "run_times": {"this_property": ["r²SCAN single point with band energies (9 atoms, 243 k-points, bands at 50 k-points): 24 s on 4 vCPUs (AMD EPYC).", "r²SCAN single point with band energies, 9 runs (9 atoms, 243 k-points): from 14 s (bands at 119 k-points) to 38 s (bands at 320 k-points) on 16 vCPUs (AMD EPYC), summing to 4.3 min.", "BoltzTraP2, band interpolation and Boltzmann transport, 5 runs (9 atoms, 5 bands): from 3 s (50 irreducible k-points) to 31 s (2,016 irreducible k-points) on 4 vCPUs (AMD EPYC), summing to 46 s.", "Together these used 74 vCPU-minutes."]}}